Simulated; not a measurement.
{"formula": "MgTiAl2", "space_group": "P4/mmm", "property": "optical response and colour of a metal", "method": {"name": "r²SCAN", "program": "dft", "known_error": "In our tests on 21 metals, its reflectance near 633 nm missed the measured one by 4 percentage points in the median, but by 19 to 28 in copper, TiN and AuAl₂, and in an earlier test by 38 in VN."}, "notes": ["The spectrum is that of independent particles, without local fields or spin–orbit coupling. The free electrons' damping isn't calculated, but taken as 0.1 eV. The transitions between bands are smeared by 0.1 eV, and their lifetimes, which would smooth peaks and dips, are left out.", "A reflectance is a flat surface's at normal incidence, and the colour is that of its mirror reflection in daylight. They and ε are means over polarisations. The film is free-standing and has that mean ε, and the sunlight is AM1.5G. The sphere is far smaller than the wavelength, and a value for a range is a mean over photon energy.", "These are the figures of the magnetic order that is given, and can change much with that order. The plasma energy and colour can be far off if the moments are false.", "The lowest plasmon is taken as the first energy at which ε₁ rises through zero with an ε₂ under 2, or under 5 if that zero is sharp. The strongest peak of energy loss can lie far higher. Over 8 eV ε₁ often grazes zero, so the plasmon can be many eV wide, and another zero could have counted. Its energy hasn't been tested against measurement."], "caution": "The crystal's structure or ground state is in some doubt; see the notes after the results.", "values": {"unscreened_plasma_energy_of_free_electrons_eV": 3.1, "least_unscreened_plasma_energy_over_polarisations_eV": 2.68, "polarisation_of_plasmon_and_onset": "along c", "lowest_plasmon_eV": 15.27, "interband_onset_eV": null, "reflectance_percent": {"450 nm": 50, "550 nm": 52, "633 nm": 52, "650 nm": 51}, "permittivity_at_633_nm": {"ε1": 4.3, "ε2": 21}, "interband_ε2": {"0.5 eV": 45, "0.75 eV": 68, "1 eV": 33, "1.25 eV": 22, "1.5 eV": 22, "2 eV": 21, "3 eV": 16, "5 eV": 14}, "colour_CIELAB": {"L*": 77, "a*": 0, "b*": 1, "C*": 1}, "sunlight_absorbed_by_an_opaque_piece_percent": 44, "daylight_through_a_10_nm_film_percent": 22, "width_of_hyperbolic_range_eV": 0.0, "absorption_of_a_small_sphere_in_water_um2_per_um3": {"400 to 700 nm": 13, "700 to 1350 nm": 5.4}, "mean_interband_ε2_from_800_to_2500_nm": 37}, "structure": {"cell": {"a": 4.099, "c": 3.998}, "sites": [["Mg", "1a", 0, 0, 0], ["Ti", "1c", 0.5, 0.5, 0], ["Al", "2e", 0, 0.5, 0.5]], "relaxed_in": "r²SCAN", "starting_structure": "a calculated one from the Alexandria database"}, "ground_state": {"method": "r²SCAN", "program": "dft", "energy_above_hull_meV_per_atom": 83, "magnetic_order": "antiferromagnetic"}, "notes_on_the_results": {"notes": ["The free electrons' plasma energy is 3.10 eV (2.7 across c and 3.8 along c). The plasmon is given for light polarised along c, where the crystal conducts best. That polarisation's ε₁ first rises through zero at 0.60 eV, but with an ε₂ of 57 that is too damped to count as a plasmon. The lowest zero that is sharp, or has little loss, is the plasmon at 15.27 eV.", "Up to 8 eV, the mean ε₂ of the transitions between bands has a local peak of 69 at 0.7 eV. For light polarised along c, the ε₂ of the transitions between bands is already over 1 at 0.3 eV, the lowest energy that is looked at, so no onset is given. A clear window, in which it stays under 1 just above the plasmon, is looked for only where the plasmon lies under 5 eV.", "At 633 nm, depending on the polarisation, it reflects 53% across c and 49% along c, a contrast of 3 points by the unrounded values.", "The absorption of a small sphere of it in water has no strong, clear peak between 0.5 and 5 eV, but rises to 35 μm² per μm³ by 5 eV. The sphere's plasmon needs ε₁ near −3.5 and a small ε₂.", "From 1.06 eV to 1.70 eV, ε₁ is negative for one polarisation and positive for another, and that is the widest of several such stretches. But to count as hyperbolic it has to be larger in size than ε₂ in both, and no such range is 0.05 eV wide. Within that stretch it comes nearest at 1.32 eV, where ε is 7.9 + 21i across c and −8.1 + 22i along c.", "The remaining notes are on the crystal's structure and ground state.", "Only some starts reach its moments, and DFT often gives such a metal moments that the real one lacks, so this one's may not be real."]}, "run_times": {"this_property": ["r²SCAN single point with independent-particle optics (8 atoms, 1,536 k-points, 768-point k-mesh for the optics, 80 bands, k·p interpolation between the k-points, spin-polarised): 31 s on 16 vCPUs (AMD EPYC)."]}}